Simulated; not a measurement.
{"formula": "ZrTi2Au6", "space_group": "C2/m", "property": "magnetic ground state among collinear orders", "method": {"name": "r²SCAN", "program": "dft", "known_error": "On metals with no moment on V to Ni or in an f shell in our tests, it told rightly whether a magnet has a net moment or is an antiferromagnet in 4 of 7, gave moments to 7 of 18 that have no magnetic order, and made weak magnets' moments several times too large. Its competing phases and elements may have used any of our builds. Put on one zero, their energies agreed within 0.13 meV per atom in nine of ten, but about one magnetic run in fifty ended in another state."}, "notes": ["The moments are spins alone, and a site's is that within a sphere whose radius is about 0.4 of its atom's shortest bond.", "The values with spin–orbit coupling rest on a further run, with no atom moved and the spins started along c. All the others leave it out.", "r²SCAN can give a metal moments that are too large, or that the real one lacks, and can choose the wrong order."], "caution": "Some of these results are doubtful; see the notes after them.", "values": {"magnetic_order": "antiferromagnetic", "kind_of_order_is_decided_in_this_method": true, "net_moment_μB_per_formula_unit": 0.0, "site_moments_μB": {"Ti": [0.73, -0.73]}, "with_spin_orbit": {"sizes_of_spin_moments_μB": {"Ti": 0.68}}, "without_it_on_the_same_k_points": {"sizes_of_spin_moments_μB": {"Ti": 0.73}}, "list_of_orders": [{"order": "the ground state's order (spins opposed in none of the Ti–Ti pairs at 3.52 Å, 2/3 at 4.94 Å, all at 4.97 Å and none at 5.04 Å)", "energy_meV_per_magnetic_atom": -14.4}, {"order": "spins opposed in half of the Ti–Ti pairs at 3.52 Å, 2/3 at 4.94 Å, half at 4.97 Å and none at 5.04 Å", "energy_meV_per_magnetic_atom": -7.7}, {"order": "spins opposed in none of the Ti–Ti pairs at 3.52 Å, 2/3 at 4.94 Å, all at 4.97 Å and all at 5.04 Å", "energy_meV_per_magnetic_atom": -2.6}, {"order": "spins opposed in half of the Ti–Ti pairs at 3.52 Å, 2/3 at 4.94 Å, half at 4.97 Å and all at 5.04 Å", "energy_meV_per_magnetic_atom": -1.9}, {"order": "parallel spins (0.5 μB on Ti)", "energy_meV_per_magnetic_atom": 0}, {"order": "spins opposed in all of the Ti–Ti pairs at 3.52 Å, 2/3 at 4.94 Å, none at 4.97 Å and none at 5.04 Å (0.6 μB on Ti)", "energy_meV_per_magnetic_atom": 0.8}]}, "structure": {"cell": {"a": 4.937, "b": 15.096, "c": 4.948, "beta": 119.95}, "sites": [["Zr", "2a", 0, 0, 0], ["Ti", "4h", 0, 0.1669, 0.5], ["Au", "4i", 0.3299, 0, 0.6668], ["Au", "8j", 0.1644, 0.3324, 0.8334]], "relaxed_in": "r²SCAN", "starting_structure": "a calculated one from the Alexandria database"}, "ground_state": {"method": "r²SCAN", "program": "dft", "energy_above_hull_meV_per_atom": 95}, "notes_on_the_results": {"notes": ["By their coarse meshes of k-points, the list's energies can be several meV off.", "Spins are parallel out to 3.52 Å, and opposed in 2/3 of the Ti–Ti pairs at 4.94 Å and in all at 4.97 Å. The spins form alternating (001) layers, 4.3 Å apart.", "This is the lowest state found from 13 collinear starts. The list's distances and energies, per Ti, are from rougher runs with fewer k-points, on the structure relaxed from parallel spins. With the two compared states relaxed and with the full k-points, this state lies 15.3 meV per Ti below parallel spins. The list leaves out further states, from +4.1 up."]}}